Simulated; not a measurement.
{"formula": "CaNiAl", "space_group": "Pbcm", "property": "optical response and colour of a metal", "method": {"name": "r²SCAN", "program": "dft", "known_error": "In our tests on 21 metals, its reflectance near 633 nm missed the measured one by 4 percentage points in the median, but by 19 to 28 in copper, TiN and AuAl₂, and in an earlier test by 38 in VN."}, "notes": ["The spectrum is that of independent particles, without local fields or spin–orbit coupling. The free electrons' damping isn't calculated, but taken as 0.1 eV. The transitions between bands are smeared by 0.1 eV, and their lifetimes, which would smooth peaks and dips, are left out.", "A reflectance is a flat surface's at normal incidence, and the colour is that of its mirror reflection in daylight. They and ε are means over polarisations. The film is free-standing and has that mean ε, and the sunlight is AM1.5G. The sphere is far smaller than the wavelength, and a value for a range is a mean over photon energy.", "The lowest plasmon is taken as the first energy at which ε₁ rises through zero with an ε₂ under 2, or under 5 if that zero is sharp. The strongest peak of energy loss can lie far higher. Over 8 eV ε₁ often grazes zero, so the plasmon can be many eV wide, and another zero could have counted. Its energy hasn't been tested against measurement."], "caution": "The crystal's structure or ground state is in some doubt; see the notes after the results.", "values": {"unscreened_plasma_energy_of_free_electrons_eV": 3.47, "least_unscreened_plasma_energy_over_polarisations_eV": 2.21, "polarisation_of_plasmon_and_onset": "along b", "lowest_plasmon_eV": 12.64, "interband_onset_eV": null, "reflectance_percent": {"450 nm": 51, "550 nm": 55, "633 nm": 58, "650 nm": 58}, "permittivity_at_633_nm": {"ε1": -4.9, "ε2": 16}, "interband_ε2": {"0.5 eV": 60, "0.75 eV": 46, "1 eV": 31, "1.25 eV": 26, "1.5 eV": 21, "2 eV": 16, "3 eV": 8.6, "5 eV": 4.8}, "plasmonic_quality_−ε1/ε2_at_633_nm": 0.3, "colour_CIELAB": {"L*": 79, "a*": 0, "b*": 4, "C*": 4}, "sunlight_absorbed_by_an_opaque_piece_percent": 41, "daylight_through_a_10_nm_film_percent": 30, "width_of_hyperbolic_range_eV": 0.0, "absorption_of_a_small_sphere_in_water_um2_per_um3": {"400 to 700 nm": 21, "700 to 1350 nm": 5.5}, "mean_interband_ε2_from_800_to_2500_nm": 35}, "structure": {"cell": {"a": 5.616, "b": 7.543, "c": 5.398}, "sites": [["Ca", "4d", 0.1356, 0.0979, 0.25], ["Ni", "4d", 0.3881, 0.4804, 0.25], ["Al", "4c", 0.6003, 0.25, 0]], "relaxed_in": "r²SCAN", "starting_structure": "a calculated one from the Alexandria database"}, "ground_state": {"method": "r²SCAN", "program": "dft", "energy_above_hull_meV_per_atom": 66, "magnetic_order": "none"}, "notes_on_the_results": {"notes": ["The free electrons' plasma energy is 3.47 eV (2.2 along a, 4.6 along b and 3.2 along c). The plasmon is given for light polarised along b, where the crystal conducts best. With the transitions between bands, the lowest plasmon lies at 12.64 eV, where that polarisation's ε₁ rises through zero and ε₂, with the free electrons' part, is 0.63.", "For light polarised along b, the ε₂ of the transitions between bands is already over 1 at 0.3 eV, the lowest energy that is looked at, so no onset is given. A clear window, in which it stays under 1 just above the plasmon, is looked for only where the plasmon lies under 5 eV.", "At 633 nm, by axis, ε is −2.4 + 16i along a, −9.4 + 14i along b and −3.0 + 19i along c. Depending on the polarisation, it reflects 53% along a, 64% along b and 56% along c, a contrast of 11 points.", "The absorption of a small sphere of it in water has no strong, clear peak between 0.5 and 5 eV, but rises to 95 μm² per μm³ by 5 eV. The sphere's plasmon needs ε₁ near −3.5 and a small ε₂.", "From 1.04 eV to 1.75 eV, ε₁ is negative for one polarisation and positive for another, and that is the widest of several such stretches. But to count as hyperbolic it has to be larger in size than ε₂ in both, and no such range is 0.05 eV wide. Within that stretch it comes nearest at 1.28 eV, where ε is 9.3 + 18i along a, −21 + 32i along b and −9.1 + 28i along c.", "The remaining notes are on the crystal's structure and ground state.", "Learned potentials relaxed some other structures of this formula and put them higher, and DFT didn't calculate them, so one may still be lower."]}, "run_times": {"this_property": ["r²SCAN single point with independent-particle optics (12 atoms, 240 k-points, 60-point k-mesh for the optics, 171 bands, k·p interpolation between the k-points): 83 s on 4 vCPUs (AMD EPYC)."]}}